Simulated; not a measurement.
{"material": "amorphous Zr₆₆Sr₁₈Al₁₆ oxide", "nominal_atomic_percent": {"Al": 5.84, "O": 63.5, "Sr": 6.57, "Zr": 24.09}, "how_its_cells_were_made": "The learned potential PET-MAD-S 1.6 cooled 6 melts of about 101 atoms (starting temperature 3800 to 4300 K) at 83 to 95 K/ps, with its pressure corrected to DFT's, to 45% of their starting temperature, and then to 300 K in a few ps. VASP, in r²SCAN+rVV10 without spin, then relaxed each glass's atoms and volume at 0 K. Springs kept the hot anions from pairing. So fast a quench leaves more disorder than a real glass has, and the composition may really crystallise or unmix.", "cell": "Number 4 of 6. One cell's values scatter about the glass's.", "atoms_in_the_cell": {"Al": 6, "O": 63, "Sr": 6, "Zr": 24}, "structure": {"method": "A learned potential's quench, last relaxed in r²SCAN+rVV10 by our DFT code.", "cubic_cell_side_angstrom": 10.885, "positions_angstrom": {"Al": [[2.19, 2.96, 4.1], [4.36, 1.16, 3.22], [2.51, 5.8, 4.2], [4.72, 0.58, 8.34], [3.53, 0.58, 5.94], [6.15, 1.4, 5.72]], "O": [[10.06, 1.15, 6.11], [7.36, 4.27, 8.64], [5.65, 5.24, 10.63], [5.07, 7.58, 7.56], [9.5, 1.96, 9.5], [2.59, 8.13, 1.75], [9.06, 3.87, 3.75], [9.58, 6.33, 4.97], [6.63, 5.05, 2.72], [9.86, 9.38, 5.58], [7.21, 1.69, 7.23], [2.02, 6.65, 5.66], [0.84, 1.09, 10.73], [0.3, 0.23, 3.67], [5.71, 5.46, 5.58], [2.67, 10.04, 5.15], [5.91, 3.0, 5.07], [3.1, 1.6, 4.52], [9.61, 7.39, 2.22], [3.79, 5.96, 2.98], [8.48, 10.55, 8.42], [0.55, 4.77, 0.72], [7.85, 6.76, 10.72], [7.11, 7.52, 3.9], [8.32, 10.01, 2.92], [3.68, 1.22, 9.6], [7.71, 6.91, 7.31], [1.49, 2.96, 9.11], [10.59, 6.91, 7.7], [3.92, 10.23, 7.37], [10.27, 2.33, 1.46], [7.59, 0.82, 4.81], [6.89, 2.7, 0.01], [2.61, 7.13, 8.38], [4.57, 4.67, 8.08], [3.08, 4.27, 4.85], [8.16, 0.2, 0.09], [0.89, 7.17, 10.7], [4.37, 8.05, 5.02], [2.25, 9.72, 9.7], [10.77, 10.11, 1.31], [1.77, 2.78, 2.37], [9.61, 4.93, 9.74], [3.18, 5.5, 10.75], [0.16, 10.46, 8.52], [3.01, 0.1, 2.36], [5.08, 7.95, 10.33], [10.55, 4.17, 7.02], [9.84, 8.58, 10.03], [4.73, 1.7, 6.95], [1.17, 5.6, 3.08], [1.27, 8.91, 6.9], [9.01, 5.0, 1.49], [5.03, 9.03, 2.64], [1.93, 1.01, 6.83], [8.1, 4.26, 6.26], [0.88, 8.53, 4.06], [5.05, 0.26, 4.82], [5.99, 0.02, 9.34], [4.51, 2.87, 2.61], [6.94, 9.41, 5.9], [5.84, 0.52, 2.46], [0.52, 3.24, 4.53]], "Sr": [[7.2, 8.6, 9.18], [5.66, 7.0, 1.58], [4.24, 10.04, 0.29], [4.24, 3.25, 0.1], [2.1, 4.6, 7.35], [7.89, 1.67, 2.17]], "Zr": [[9.93, 10.63, 10.27], [6.34, 7.39, 5.91], [10.77, 3.96, 2.56], [8.4, 5.96, 3.35], [6.11, 3.96, 6.97], [10.14, 9.27, 2.99], [7.49, 4.65, 10.64], [4.38, 6.43, 9.29], [9.82, 6.65, 0.27], [5.1, 4.38, 3.8], [9.67, 3.1, 5.62], [3.2, 9.0, 3.42], [9.05, 5.41, 7.71], [10.85, 3.18, 10.31], [6.54, 9.9, 3.77], [2.05, 6.27, 1.23], [1.8, 0.77, 8.9], [8.48, 10.72, 6.44], [0.89, 8.41, 8.99], [0.1, 7.48, 5.76], [3.32, 8.36, 6.73], [0.72, 10.62, 5.68], [7.52, 1.39, 9.38], [1.08, 0.88, 1.92]]}}, "density": {"method": "The volume that VASP's r²SCAN+rVV10 gave after the learned potential's quench.", "known_error": "It was 4% from the measured density (root mean square) in 45 oxide glasses and dense films.", "g_per_cm3": 5.0}, "thermal_conductivity": {"method": "Calculated by the harmonic theory of Allen and Feldman, in r²SCAN+rVV10 without spin, by our plane-wave PAW DFT code. That relaxed the cell's atoms again at its volume, to 0.003 eV/Å, and found its force constants by perturbation theory, at 500 eV and Γ. They were interpolated to 4×4×4 wavevectors, with the long-ranged forces of the Born charges. A mode's diffusivity sums its couplings to the others by the heat flux, and we gave that sum's delta function a Gaussian's standard deviation of 1.1 meV, which is four spacings of the lower half of the modes. The modes have Bose–Einstein statistics, and the structure is frozen at every temperature. Anharmonicity, the long free paths of sound waves, any electrons' heat and a film's interfaces are left out.", "known_error": "It usually reads low, and it failed its check on films. For about 55 bulk oxide glasses at room temperature, it gave a median 0.8 of the measured value, and 0.65 to 1.1 for eight in ten. About a quarter of those were measured as diffusivities, which we multiplied by our own heat capacities. For 19 oxide and nitride films the median was 0.8 too, but that range was 0.5 to 1.6, and it predicted the changes between one laboratory's films no better than assuming none. In–Zn and In–Ga–Zn oxides read 0.45 to 0.75, and no oxide of Hf or Zr could be checked. Other temperatures are nearly unchecked, and the cold values can be much lower still, as Si₃N₄'s was at 100 K.", "at_300_k_w_per_m_k": 0.919, "along_x_y_and_z_at_300_k_w_per_m_k": [0.983, 0.89, 0.883], "by_temperature_w_per_m_k": {"100 K": 0.448, "150 K": 0.629, "200 K": 0.76, "250 K": 0.853, "300 K": 0.919, "400 K": 1.0, "500 K": 1.05, "600 K": 1.07}}, "dielectric_response": {"method": "Perturbation theory in r²SCAN+rVV10 by our DFT code, on a shifted 2×2×2 mesh, with the ions' part from the harmonic modes at Γ. One soft mode can dominate that part in a cell.", "known_error": "These weren't themselves checked against measurements. In 356 oxide cells both constants were a median 2% above those of a method in VASP, whose static constant erred by about 25% against measured oxides. That one was 1.6 to 1.8 times too high for five of nine films with much La or Zr, and only 0.4 to 0.6 of the four highest measured constants, those of Nb₂O₅, SrTa₂O₆, LaLuO₃ and a bismuth borate.", "electronic_dielectric_constant": 4.12, "static_dielectric_constant": 19.9, "mean_born_charges_e": {"Al": 2.86, "O": -2.41, "Sr": 2.65, "Zr": 4.96}}, "run_times": ["r²SCAN+rVV10 relaxation, perturbation theory with a field and Allen–Feldman sums in our DFT code (99 atoms): 580 s on 16 vCPUs (AMD EPYC)."]}